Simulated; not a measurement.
{"formula": "KCeSiSe4", "space_group": "P2_1", "property": "refractive index and optical absorption", "method": {"name": "r²SCAN+rVV10 by independent particles, moved to HSE06's gap, without excitons, local fields, phonons or spin–orbit coupling", "program": "dft", "known_error": "We have no test on magnets, and in our tests on 54 other crystals with direct gaps over 1.2 eV, it missed the refractive index measured below the gap by 3% on average."}, "notes": ["Spin–orbit coupling, which is left out, splits a partly filled f shell, and may change the gap and this spectrum markedly.", "The onsets share the error of HSE06's gap. We have no test on such magnets, and in our tests on 44 magnetic insulators of 3d metals HSE06 missed the measured gap by 0.7 eV on average.", "The remaining notes are on the crystal's structure and ground state.", "r²SCAN leaves the 4f electron of trivalent Ce at the Fermi level, which can make an insulator a metal. A partly filled 4f shell has several states in r²SCAN, and a calculation can end in one that is up to 0.1 eV per atom above the lowest.", "r²SCAN+rVV10 can choose the wrong magnetic order, or give one to a crystal that really has none."], "caution": "Some of these results are doubtful; see the notes after them.", "structure": {"cell": {"a": 6.785, "b": 6.959, "c": 8.877, "beta": 107.9}, "sites": [["K", "2a", 0.2357, 0, 0.435], ["Ce", "2a", 0.2668, 0.9863, 0.9449], ["Si", "2a", 0.2868, 0.5202, 0.1862], ["Se", "2a", 0.092, 0.5207, 0.35], ["Se", "2a", 0.092, 0.561, 0.9288], ["Se", "2a", 0.4745, 0.2602, 0.7635], ["Se", "2a", 0.4857, 0.2512, 0.2222]], "relaxed_in": "r²SCAN+rVV10", "starting_structure": "a calculated one from the Open Quantum Materials Database"}, "values": {"refractive_index_at_long_wavelengths": 2.15, "electronic_permittivity": 4.61, "refractive_index_at_589_nm": 2.21, "refractive_index_at_589_nm_by_polarisation": {"nearly perpendicular to the ab plane": 2.16, "along b": 2.22, "at 4° from a": 2.26}, "birefringence_at_long_wavelengths": 0.085, "birefringence_at_589_nm": 0.102, "abbe_number": 23, "onset_of_direct_absorption_at_1_per_μm_eV": 3.09, "onset_above_band_gap_eV": 0.14, "onset_of_direct_absorption_at_10_per_μm_eV": 4.97, "direct_absorption_at_589_nm_per_μm": 0, "efficiency_of_an_ideal_solar_cell_0.5_μm_thick_by_direct_absorption_percent": 1.5}, "ground_state": {"method": "r²SCAN+rVV10", "program": "dft", "energy_above_hull_meV_per_atom": 0, "magnetic_order": "ferromagnetic", "kind_of_order_is_decided_in_this_method": false}, "notes_on_the_results": {"notes": ["Every transition is moved up by 2.11 eV, which makes the least direct gap 3.08 eV, as in HSE06. The band gap in HSE06 is 2.94 eV, and without phonons nothing is absorbed between the two.", "The transition across r²SCAN+rVV10's least direct gap, at Γ, is weak: its Kane energy 2|p|²/m is 0.01 eV, as a mean over polarisations. That is summed over the 2 transitions within about 0.03 eV of the lowest. The first transition at that point whose mean Kane energy is 1 eV or more lies 2.19 eV higher.", "Some polarisation reaches 1 per μm at 3.08 eV, but from 3.28 to 3.65 eV none does, and only at 4.28 eV do they all. The first polarisation lies along b and the last at 6° from c, 90° apart. In between, the strongest absorption falls back to 0.00 per μm, at 3.46 eV.", "Up to 10 eV, the mean ε₂, smoothed by 0.1 eV, has a peak of 8.9 at 8.5 eV.", "Sunlight (AM1.5G) offers 2.2 mA/cm² above the band gap of 2.94 eV, of which a film 500 nm thick on a mirror, with no reflection at its front, absorbs 0.6 by direct transitions. With only the radiative loss of a perfect absorber with that gap, a film's efficiency would be 1.5%. That is as uncertain as the absorption near the edge.", "The shift exceeds the gap that it corrects, so the strength of the absorption near the edge is uncertain. Where that absorption is strong, the index is uncertain too, even at long wavelengths. In a magnet one shift for all transitions is crude, and those within an ion's own shell, which colour many such crystals, are missing. r²SCAN+rVV10 misplaces the f levels of Ce, so the transitions from or to them are unreliable.", "A weaker band lies below the main absorption, and the onset at 1 per μm may be either's.", "The remaining notes are on the crystal's structure and ground state.", "The magnetic order is undecided, since the lowest states are too close to rank with confidence.", "Beside the open 4f shell of trivalent Ce, the gap in r²SCAN+rVV10 usually opens at the 4f levels, and one of this size was typically a third of HSE06's in our tests."]}, "run_times": {"this_property": ["HSE06 single point with band energies, 2 runs (14 atoms, 3×3×3 k-mesh, spin-polarised): 23 min (bands at 1 k-point) and 29 min (bands at 7 k-points) on 16 vCPUs.", "r²SCAN+rVV10 single point with independent-particle optics, 2 runs (14 atoms, 96 k-points, spin-polarised): 11 min (1 k-point for the optics, 47 empty bands) and 38 min (95 empty bands, k·p interpolation between the k-points) on 16 vCPUs (Intel Xeon).", "Together these used 27 vCPU-hours."]}}